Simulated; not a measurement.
{"formula": "GdAlO3", "space_group": "R-3c", "property": "orbital make-up of the electronic states", "method": {"name": "r²SCAN, with Löwdin's projections of the states", "program": "our DFT code", "known_error": "In our tests on 61 crystals, our DFT code and VASP agreed within 0.05 eV on a centre and 1 point on a share nine times in ten, but another choice of orbitals often changes a share by 10 to 60% of itself, and typically moves a centre by 0.1 eV, or by 0.3 for an early metal's d and 0.7 for a metal's p."}, "notes": ["Our DFT code projects the states on free atoms' orbitals, made orthogonal by Löwdin's method, and our own script averages over energy, so counts and shares are approximate.", "A shell's centre is the mean energy of the middle 80% of its filled states, over all its element's atoms, and its marks are the means around their 10% and 90% points. Its count includes its share of the bonds, so a formally empty shell has one too.", "What a shell has below the lowest energy that is counted, as in the 2s bands of N, O and F, is left out, so its count can be short.", "r²SCAN puts Gd's filled 4f states about 3 eV too high, and its empty ones too low.", "Energies are from the valence-band top, and states are counted down to −12 eV. A shell may have gaps between its marks, so its centre is a mean and needn't be a level. Weight in a distant band can pull a mark far out, and the centre too.", "The shares of the highest filled and the lowest empty state are means over any states that are degenerate with them. Those within 0.3 eV can differ, since a flatter band nearby can outweigh that state.", "The rest of the states lies in shells that aren't named, such as most elements' outer s, or in no orbital, as between the atoms. Most metals' empty p shells aren't projected on, so their neighbours' counts and shares take in part of that weight.", "The d shell of Gd is wide enough to take in part of the neighbours' states, so its weight in the filled states can be too high.", "These states are calculated without spin–orbit coupling, which would split Gd 4f.", "The remaining notes are on the crystal's structure and ground state.", "The gap in r²SCAN is typically 20 to 30% too narrow, by our tests.", "r²SCAN can choose the wrong magnetic order, or give one to a crystal that really has none."], "structure": {"cell": {"a": 5.29, "c": 12.74}, "sites": [["Gd", "6a", 0, 0, 0.25], ["Al", "6b", 0, 0, 0], ["O", "18e", 0.4347, 0, 0.25]], "relaxed_in": "r²SCAN", "starting_structure": "a calculated one from the Open Quantum Materials Database"}, "values": {"filled_shells": {"Gd 5d": {"electrons_per_atom": 1.2, "centre_eV": -2.67, "lower_mark_eV": -4.9, "upper_mark_eV": -0.7}, "Gd 4f": {"electrons_per_atom": 7.1, "centre_eV": -2.56, "lower_mark_eV": -2.9, "upper_mark_eV": -2.0}, "Al 3p": {"electrons_per_atom": 0.6, "centre_eV": -3.94, "lower_mark_eV": -5.5, "upper_mark_eV": -1.9}, "O 2p": {"electrons_per_atom": 5.0, "centre_eV": -2.25, "lower_mark_eV": -4.9, "upper_mark_eV": -0.5}}, "shares_within_0.3_eV_of_the_valence_band_top_percent": {"O 2p": 93, "Gd 5d": 3, "Gd 4f": 2, "the rest": 2}, "shares_within_0.3_eV_of_the_conduction_band_bottom_percent": {"Gd 4f": 97, "Gd 5d": 1, "O 2p": 1, "the rest": 1}, "shares_of_the_highest_filled_state_percent": {"O 2p": 98, "Gd 4f": 1, "the rest": 1}, "shares_of_the_lowest_empty_state_percent": {"Gd 4f": 95, "Gd 5d": 3, "O 2p": 1, "the rest": 1}}, "ground_state": {"method": "r²SCAN", "program": "our DFT code", "energy_above_hull_meV_per_atom": 10, "magnetic_order": "antiferromagnetic"}, "notes_on_the_results": {"notes": ["The remaining notes are on the crystal's structure and ground state.", "The crystal lies 10 meV per atom above another structure of this formula, a measured one (COD 2014561) in space group Pnma."]}, "run_times": {"this_property": ["Our DFT code, r²SCAN single point with density of states (10 atoms, 6×6×6 k-mesh, 13×13×13 k-mesh for the density of states, spin-polarised): 37 s on 16 vCPUs (AMD EPYC)."]}}